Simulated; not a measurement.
{"formula": "Pd3SbO8", "space_group": "R-3m", "property": "electric field gradients and quadrupole couplings", "method": {"name": "r²SCAN", "program": "dft", "known_error": "In our tests on 74 crystals, none a known magnet or with a U, 83 quadrupole couplings lay typically 10% from the measured ones, but small ones can be far off, and in four salts with nearly degenerate d orbitals Fe's Mössbauer splittings were mostly 1.6 to 3 times too large."}, "notes": ["The gradients are for atoms at rest. Vzz is the tensor's principal value of largest size. A coupling is the size of eQVzz/h, for the isotope's tabulated quadrupole moment Q (Stone, IAEA, INDC(NDS)-0833, 2021). A site's number counts its element's sites in the structure's order.", "Spin–orbit coupling is left out, which can move the gradients at and beside Sb. In our tests it moved some heavy elements' by next to nothing, and Bi's in Bi₂Se₃ by over half.", "The gradients are those of the magnetic state, whose order, uneven filling of the orbitals or slight distortion can give a site a gradient or an asymmetry that the structure's symmetry forbids. Where it makes a site's atoms differ, the largest is given. An NQR line leaves out the hyperfine field of that order, which would split it.", "The remaining notes are on the crystal's structure and ground state.", "Without a U, r²SCAN can turn an insulating oxide or halide with moments into a metal.", "r²SCAN can give a metal moments that are too large, or that the real one lacks, and can choose the wrong order."], "caution": "Some of these results are doubtful; see the notes after them.", "structure": {"cell": {"a": 6.105, "c": 15.142}, "sites": [["Pd", "9d", 0.5, 0, 0.5], ["Sb", "3a", 0, 0, 0], ["O", "6c", 0, 0, 0.2293], ["O", "18h", 0.146, 0.854, 0.0856]], "relaxed_in": "r²SCAN", "starting_structure": "a calculated one, made by putting other elements into a structure from the Materials Project or the Crystallography Open Database and relaxing it with the learned potential PET-OMat"}, "values": {"sites": {"Pd": {"Vzz_1e21_V_per_m2": null}, "Sb": {"Vzz_1e21_V_per_m2": -10.8, "asymmetry": 0.0, "Vzz_axis": "along c", "isotope": "121Sb", "quadrupole_coupling_size_MHz": 142, "highest_NQR_line_MHz": 42.6}, "O1": {"Vzz_1e21_V_per_m2": -6.6, "asymmetry": 0.0, "isotope": "17O", "quadrupole_coupling_size_MHz": 4.08, "highest_NQR_line_MHz": 1.23}, "O2": {"Vzz_1e21_V_per_m2": -7.66, "asymmetry": 0.01, "isotope": "17O", "quadrupole_coupling_size_MHz": 4.74, "highest_NQR_line_MHz": 1.42}}}, "ground_state": {"method": "r²SCAN", "program": "dft", "energy_above_hull_meV_per_atom": 109, "magnetic_order": "ferromagnetic", "kind_of_order_is_decided_in_this_method": false}, "notes_on_the_results": {"notes": ["In 10²¹ V/m², Vzz comes out as +4.15 (asymmetry 0.05) at Pd. That isn't given as a value, since it's what is left of large parts that cancel, on which our codes have disagreed.", "By Löwdin's projections, Sb's p orbital along the axis of Vzz holds 0.63 electrons, and the two across it 0.57 each on average. These counts move charge from anions to cations, so they compare only between sites with like neighbours, and to about 0.03 electron. In our tests an imbalance of under 0.2 electron followed the gradient poorly.", "At O1 and O2, a coarser mesh of k-points may change the gradient by up to a quarter, or by 0.04 × 10²¹ V/m² where it is small.", "The remaining notes are on the crystal's structure and ground state.", "The magnetic order is undecided, since the lowest states are too close to rank with confidence.", "The ground state's Fermi level lies about 0.6 eV above a gap of about 1.2 eV, with 1 electron between them for every 12 atoms."]}, "run_times": {"this_property": ["r²SCAN single point with electric field gradients, 2 runs (12 atoms, spin-polarised): 19 s (8×8×8 k-mesh) and 37 s (11×11×11 k-mesh) on 16 vCPUs (AMD EPYC).", "r²SCAN single point (12 atoms, 8×8×8 k-mesh, spin-polarised): 23 s on 16 vCPUs (AMD EPYC).", "Together these used 21 vCPU-minutes."]}}